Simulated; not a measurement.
{"formula": "Rb2ThF6", "space_group": "P-62m", "property": "quasiparticle band gap", "method": {"name": "G₀W₀ from r²SCAN with the DFT code's correction for the incomplete basis and the self-energy's off-diagonal terms, without phonons or spin–orbit coupling, but for the values that name the coupling", "program": "The DFT code, with the basis correction and the off-diagonal terms from", "known_error": "In our tests on 3 compounds of La or Th, G₀W₀ from r²SCAN with the basis correction and the off-diagonal terms missed 3 measured band gaps by 0.4 eV on average (by 7% in the median) and by 0.6 at worst, and was always too wide. Spin–orbit coupling was included in those tests."}, "notes": ["For the gap with spin–orbit coupling, each band edge is moved as the coupling moves it in r²SCAN.", "Excitons absorb light below this gap: in our calculations on halides by 0.1 eV in a network with a narrow gap, as in PbI₂, and by 0.5 to 2.3 eV where the gap is wide or the complexes are separate, as in NaCl, LiF and Cs₂TiBr₆.", "Coordinates of k are in the reciprocal axes of the conventional cell."], "structure": {"cell": {"a": 6.854, "c": 3.837}, "sites": [["Rb", "2c", "1/3", "2/3", 0], ["Th", "1b", 0, 0, 0.5], ["F", "3f", 0.2201, 0, 0], ["F", "3g", 0.6657, 0, 0.5]], "relaxed_in": "r²SCAN", "starting_structure": "a measured one from the Crystallography Open Database"}, "values": {"band_gap_eV": 10.74, "gap_type": "indirect", "valence_top_at": "near k = (0.5, 0, 0.36)", "conduction_bottom_at": "Γ", "least_direct_gap_eV": 10.81, "least_direct_gap_at": "Γ", "numerical_error_eV": 0.33, "quasiparticle_weight_at_valence_top": 0.8, "quasiparticle_weight_at_conduction_bottom": 0.85, "gap_between_the_same_states_in_r²SCAN_eV": 7.12, "gap_between_the_same_states_with_bare_exchange_eV": 21.2, "band_gap_with_spin_orbit_eV": 10.7, "valence_top_with_spin_orbit_at": "near k = (0.33, 0.33, 0.37)", "least_direct_gap_with_spin_orbit_eV": 10.78}, "ground_state": {"method": "r²SCAN", "program": "dft", "energy_above_hull_meV_per_atom": 0, "band_gap_eV": 7.12, "band_gap_with_spin_orbit_eV": 7.08, "magnetic_order": "none"}, "notes_on_the_results": {"notes": ["On 45 k-points, with the screening and the empty bands cut off at 100 eV, G₀W₀'s gap is an unconverged 11.05 eV between the two states that form the edges with the basis correction, but before the bands mix. Extrapolating the mesh, from 16 and 45 points, changes that by −0.02 eV. The DFT code's own correction for the incomplete basis, taken from two further runs on that finer mesh, one without it and one with it and with the program's own choice of bands and screening cutoff, changes it by +0.09 eV. The self-energy's off-diagonal terms, which let the bands mix, are from one more run on that mesh, with more bands, and change the gap by −0.38 eV. An edge lies between the mesh's points, where the correction is interpolated. The numerical error is about ±0.33 eV, mostly from the basis. The basis's share of that error isn't measured for this crystal, but is taken as 40% of the correction, and at least 0.25 eV. That of the mixing is taken as 2% of the gap.", "Leaving out phonons usually makes so wide a gap wider than the real one, but G₀W₀ itself can fall short here, and the two errors then partly cancel: against measured gaps with the phonons' narrowing removed, G₀W₀ from r²SCAN (with an extrapolated basis) was 0.3 eV too narrow in MgO and 0.9 in LiF.", "r²SCAN can mix the empty f levels of Th with the d levels, which the off-diagonal terms can undo. For Th the effect of those terms is less sure, and may be overstated.", "The weights Z, the gaps between the same states and any remark on the bands' order are for the states before they mix.", "The compact f levels of Th converge very slowly with the basis in GW, so where they form a band edge, the gap rests on the DFT code's correction for that basis, and may be off by a few tenths of an eV.", "The quasiparticle equation is linearised, but for the off-diagonal terms' effect, which is the difference between its roots with and without them. The weights Z are from the runs without the basis correction.", "The DFT code gives the quasiparticle levels and their correction for the basis, and our own scripts extrapolate them in k-points and interpolate them onto a denser mesh of k-points."]}, "run_times": {"this_property": ["G₀W₀@r²SCAN quasiparticle energies with their ground state, 2 runs (9 atoms, 390 bands, 100 eV screening cutoff): 24 s (16 k-points) and 93 s (45 k-points) on 4 vCPUs (Intel Xeon).", "r²SCAN single point with band energies, 2 runs (9 atoms, 96 k-points): 8 s (bands at 2 k-points) and 10 s (bands at 11 k-points) on 4 vCPUs (Intel Xeon).", "G₀W₀@r²SCAN quasiparticle energies without the basis correction, with their ground state (9 atoms, 45 k-points, 390 bands, 100 eV screening cutoff): 44 s on 4 vCPUs (Intel Xeon).", "G₀W₀@r²SCAN quasiparticle energies with the basis correction, with their ground state (9 atoms, 45 k-points, 269 bands, 100 eV screening cutoff): 47 s on 4 vCPUs (Intel Xeon).", "G₀W₀@r²SCAN quasiparticle energies with the basis correction and off-diagonal terms, with their ground state (9 atoms, 45 k-points, 322 bands, 100 eV screening cutoff): 1.9 min on 4 vCPUs (Intel Xeon).", "r²SCAN+SOC single point with band energies (9 atoms, 96 k-points, with a search for the band edges over many further k-points): 6 s on 16 vCPUs (Intel Xeon).", "Together these used 24 vCPU-minutes."]}}